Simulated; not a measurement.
{"formula": "PtAlCrO6", "space_group": "P4_2nm", "property": "magnetic moments under pressure", "method": {"name": "r²SCAN, from cells of slightly less and more volume with the shape and atoms relaxed, at 0 K", "program": "dft", "known_error": "In our tests of r²SCAN on three strongly magnetic metals, the net moment's fall with pressure was within 12% of the measured one in two of them, but three times too small in YFe₂, and in 29 crystals whose d ln m/d ln V was 1 or more, another meta-GGA found no magnetic order in half, and typically differed by a factor of two in the rest."}, "notes": ["The values leave out spin–orbit coupling.", "The remaining notes are on the crystal's structure and ground state.", "Without a U, r²SCAN can turn an insulating oxide or halide with moments into a metal.", "r²SCAN can give a metal moments that are too large, or that the real one lacks, and can choose the wrong order."], "structure": {"cell": {"a": 4.428, "c": 8.872}, "sites": [["Pt", "2a", 0, 0, 0], ["Al", "2a", 0, 0, 0.3329], ["Cr", "2a", 0, 0, 0.6645], ["O", "4c", 0.1883, 0.1883, 0.499], ["O", "4c", 0.1996, 0.1996, 0.173], ["O", "4c", 0.1983, 0.1983, 0.8255]], "relaxed_in": "r²SCAN", "starting_structure": "a calculated one from the Alexandria database"}, "values": {"log_moment_slope_with_log_volume": 1.62, "hydrostatic_bulk_modulus_GPa": 248}, "ground_state": {"method": "r²SCAN", "program": "dft", "energy_above_hull_meV_per_atom": 21, "magnetic_order": "ferromagnetic"}, "notes_on_the_results": {"notes": ["With 2% less and more volume (steps of 0.02 in ln V), and the shape and atoms relaxed, in the same magnetic order, the pressure changes by +5.19 and −4.72 GPa, which is a bulk modulus of 248 GPa. Each 1% of volume changes a by 0.37% and c by 0.25%.", "The integral of the spin density's size, which is 0.31 μB per atom, changes by −3.19% when squeezed and by +3.28% when stretched, so d ln m/d ln V is 1.62. The net moment doesn't change."]}, "run_times": {"this_property": ["r²SCAN relaxation in a fixed cell, 5 runs (18 atoms, 512 k-points, spin-polarised): from 28 s to 49 s (both of those: 3 steps) on 16 vCPUs (AMD EPYC), summing to 3.1 min."]}}